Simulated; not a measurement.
{"material": "amorphous Si₇₈La₂₂ oxynitride with 35% N", "nominal_atomic_percent": {"La": 8.43, "N": 21.58, "O": 40.08, "Si": 29.9}, "how_its_cells_were_made": "The learned potential PET-MAD-S 1.6 cooled 6 melts of about 100 atoms (starting temperature 3700 to 4400 K) at 81 to 97 K/ps, with its pressure corrected to DFT's, to 45% of their starting temperature, and then to 300 K in a few ps. VASP, in r²SCAN+rVV10 without spin, then relaxed each glass's atoms and volume at 0 K. Springs kept the hot anions from pairing. So fast a quench leaves more disorder than a real glass has, and the composition may really crystallise or unmix.", "cell": "Number 2 of 6. One cell's values scatter about the glass's.", "atoms_in_the_cell": {"La": 9, "N": 21, "O": 40, "Si": 29}, "structure": {"method": "A learned potential's quench, last relaxed in r²SCAN+rVV10 by our DFT code.", "cubic_cell_side_angstrom": 11.084, "positions_angstrom": {"La": [[4.41, 10.64, 6.91], [7.19, 7.39, 5.5], [9.37, 7.39, 9.24], [9.02, 4.01, 1.08], [1.22, 10.11, 9.77], [7.69, 8.89, 1.48], [7.8, 3.52, 8.41], [10.83, 9.87, 6.05], [1.71, 5.89, 0.17]], "N": [[1.04, 4.37, 9.47], [4.54, 2.03, 0.45], [9.99, 4.08, 3.31], [9.61, 2.99, 9.97], [0.98, 1.53, 10.25], [10.23, 0.69, 7.48], [6.42, 0.18, 5.17], [4.51, 5.53, 11.0], [5.53, 1.46, 2.61], [3.4, 7.76, 1.09], [9.59, 5.12, 8.23], [1.53, 3.03, 3.68], [5.04, 0.99, 8.92], [1.54, 5.43, 3.05], [1.67, 9.89, 0.93], [6.06, 6.92, 1.88], [10.02, 9.87, 2.05], [6.3, 4.09, 1.47], [8.79, 5.42, 5.61], [2.81, 6.75, 7.17], [3.57, 4.95, 5.01]], "O": [[7.43, 5.12, 10.3], [10.71, 8.49, 10.96], [10.18, 5.63, 10.75], [2.05, 7.53, 9.65], [8.12, 0.19, 2.99], [1.38, 2.34, 7.71], [0.71, 1.25, 5.59], [2.37, 10.05, 5.71], [3.22, 2.97, 9.33], [6.12, 5.07, 4.08], [8.13, 5.82, 2.87], [5.76, 3.45, 9.76], [9.88, 0.12, 10.11], [9.3, 9.51, 8.23], [6.49, 0.07, 0.07], [1.39, 7.48, 4.92], [7.75, 0.7, 8.81], [9.71, 1.48, 1.09], [0.47, 5.44, 6.27], [5.41, 2.72, 5.06], [7.22, 7.49, 7.84], [0.76, 7.78, 2.2], [1.66, 0.26, 3.44], [8.7, 9.7, 5.27], [4.78, 7.54, 8.9], [3.88, 3.8, 2.67], [4.93, 7.52, 5.72], [6.11, 9.76, 8.7], [4.38, 10.32, 1.14], [3.92, 0.63, 4.66], [5.38, 5.1, 6.58], [3.06, 9.4, 8.29], [6.96, 9.04, 3.61], [0.26, 7.9, 7.29], [0.42, 3.83, 1.17], [7.13, 8.1, 10.37], [10.44, 1.24, 3.49], [3.28, 9.41, 3.25], [10.26, 6.75, 3.86], [10.16, 3.21, 6.52]], "Si": [[10.48, 4.48, 9.57], [2.69, 4.32, 3.71], [4.69, 6.82, 0.94], [4.55, 2.3, 9.85], [5.44, 1.21, 4.31], [6.29, 8.13, 8.99], [0.77, 6.88, 3.54], [0.85, 1.53, 4.01], [9.32, 5.41, 4.01], [3.12, 9.32, 1.6], [0.04, 1.95, 6.9], [5.96, 4.71, 10.86], [9.65, 0.38, 2.36], [7.58, 10.4, 4.32], [0.46, 4.03, 2.76], [2.8, 10.55, 4.25], [3.17, 7.78, 8.55], [5.16, 4.3, 5.15], [1.22, 6.87, 6.48], [4.08, 6.22, 6.17], [0.22, 9.07, 1.31], [6.34, 0.12, 9.47], [10.44, 1.61, 10.64], [1.6, 2.8, 9.29], [9.25, 11.07, 8.6], [6.54, 5.48, 2.55], [5.01, 2.95, 1.84], [5.21, 0.59, 1.1], [10.05, 4.87, 6.62]]}}, "density": {"method": "The volume that VASP's r²SCAN+rVV10 gave after the learned potential's quench.", "known_error": "It was 4% from the measured density (root mean square) in 45 oxide glasses and dense films.", "g_per_cm3": 3.66}, "thermal_conductivity": {"method": "Calculated by the harmonic theory of Allen and Feldman, in r²SCAN+rVV10 without spin, by our plane-wave PAW DFT code. That relaxed the cell's atoms again at its volume, to 0.003 eV/Å, and found its force constants by perturbation theory, at 500 eV and Γ. They were interpolated to 4×4×4 wavevectors, with the long-ranged forces of the Born charges. A mode's diffusivity sums its couplings to the others by the heat flux, and we gave that sum's delta function a Gaussian's standard deviation of 1.5 meV, which is four spacings of the lower half of the modes. The modes have Bose–Einstein statistics, and the structure is frozen at every temperature. Anharmonicity, the long free paths of sound waves, any electrons' heat and a film's interfaces are left out.", "known_error": "It usually reads low, and it failed its check on films. For about 55 bulk oxide glasses at room temperature, it gave a median 0.8 of the measured value, and 0.65 to 1.1 for eight in ten. About a quarter of those were measured as diffusivities, which we multiplied by our own heat capacities. For 19 oxide and nitride films the median was 0.8 too, but that range was 0.5 to 1.6, and it predicted the changes between one laboratory's films no better than assuming none. In–Zn and In–Ga–Zn oxides read 0.45 to 0.75, and no oxide of Hf or Zr could be checked. Other temperatures are nearly unchecked, and the cold values can be much lower still, as Si₃N₄'s was at 100 K.", "at_300_k_w_per_m_k": 0.775, "along_x_y_and_z_at_300_k_w_per_m_k": [0.823, 0.772, 0.73], "by_temperature_w_per_m_k": {"100 K": 0.373, "150 K": 0.524, "200 K": 0.634, "250 K": 0.715, "300 K": 0.775, "400 K": 0.857, "500 K": 0.908, "600 K": 0.941}}, "dielectric_response": {"method": "Perturbation theory in r²SCAN+rVV10 by our DFT code, on a shifted 2×2×2 mesh, with the ions' part from the harmonic modes at Γ. One soft mode can dominate that part in a cell.", "known_error": "These weren't themselves checked against measurements. In 356 oxide cells both constants were a median 2% above those of a method in VASP, whose static constant erred by about 25% against measured oxides. That one was 1.6 to 1.8 times too high for five of nine films with much La or Zr, and only 0.4 to 0.6 of the four highest measured constants, those of Nb₂O₅, SrTa₂O₆, LaLuO₃ and a bismuth borate.", "electronic_dielectric_constant": 3.29, "static_dielectric_constant": 10.0, "mean_born_charges_e": {"La": 3.94, "N": -2.29, "O": -1.99, "Si": 3.18}}, "run_times": ["r²SCAN+rVV10 relaxation, perturbation theory with a field and Allen–Feldman sums in our DFT code (99 atoms): 488 s on 16 vCPUs (AMD EPYC)."]}